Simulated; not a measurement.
{"material": "amorphous Ta₈₇Al₁₃ oxide", "family": "amorphous high-κ oxides", "design": {"base": "Ta", "second": "Al", "second_percent": 13, "third": null, "third_percent": 0, "fourth": null, "fourth_percent": 0, "nitrogen": 0}, "nominal_atomic_percent": {"Al": 3.86, "O": 70.33, "Ta": 25.82}, "method": "One cell of this glass, which learned potentials quenched from the melt and DFT then relaxed. One cell's values scatter about the glass's. Springs kept the hot anions from pairing. So fast a quench leaves more disorder than a real glass has, and the composition may really crystallise or unmix. VASP then calculated the cells in r²SCAN+rVV10 at one k-point, without spin. A cell counts as relaxed if no force is over 0.15 eV/Å. A learned potential proposes how the ions follow a strain or a field, and directions in which it slides are pinned. That can leave one cell's modulus a fifth too high. The moduli are Voigt's averages, an upper bound. Neighbours are counted within 1.32 times the cation's usual distance to its three nearest anions, and their means are over the cations. The mean bond length averages each kind of bond's median. The formation energy is from the elements' crystals and molecules, whose runs had their own cutoff and k-meshes, with no correction. The electrons' responses are plain r²SCAN's. The spectrum is of independent electrons on a finer mesh, with the empty bands raised by HSE06's shift. Tauc's line is fitted where α is 30,000 to 200,000 per cm, and no gap is given where it ends well below the cells' lowest transitions. The index is at 633 nm, from ε∞ in a finite field, with that spectrum's dispersion.", "check_against_measurements": {"summary": "Against measurements on dense films and bulk glasses of oxides and oxynitrides, this method's mean error, and its root-mean-square error in a change, were: density 1% low and 5% (45 cases); Young's modulus 18% low and 21% (29 cases); index 1% high and 3% (34 cases); dielectric constant κ 3% low and 37% (76 cases); Tauc gap 13% low and 23% (31 cases, and 1 with no value). Over amorphous materials of all sorts, they were 1% high and 2% for 50 bond lengths, and 1% high and 13% for 53 coordination numbers. No formation energy or thermal conductivity was compared.", "properties": {"density": {"bar": "met", "least_change_taken_as_resolved": "12%"}, "Young's modulus": {"bar": "missed, with an error in a change of 21% (23% among films), against a bar of 11% and 64% for predicting no change", "least_change_taken_as_resolved": "26%"}, "refractive index": {"bar": "missed, with an error in a change of 4.1% among films, against a bar of 3.5% and 19% for predicting no change", "least_change_taken_as_resolved": "7%"}, "dielectric constant κ": {"bar": "missed, with an error in a change of 37% (45% among films), against a bar of 15% and 90% for predicting no change", "least_change_taken_as_resolved": "57%"}, "Tauc gap": {"bar": "missed, with an error in a change of 23%, against a bar of 9% and 39% for predicting no change", "least_change_taken_as_resolved": "26%"}, "mean bond length": {"bar": "missed, with an error in a change of 2.7% among films, against a bar of 2% and 22% for predicting no change", "least_change_taken_as_resolved": "4%"}, "mean coordination number": {"bar": "missed, with an error in a change of 13% (15% among films), against a bar of 10% and 69% for predicting no change", "least_change_taken_as_resolved": "17%"}}}, "atoms_in_the_cell": {"Al": 4, "O": 71, "Ta": 26}, "density_g_per_cm3": 7.067, "youngs_modulus_gpa": 79.868, "mean_coordination": 5.367, "mean_bond_length_angstrom": 1.932, "formation_energy_ev_per_atom": -3.035, "static_dielectric_constant": 15.532, "refractive_index": 2.023, "tauc_gap_ev": 4.84, "bulk_modulus_gpa": 56.554, "shear_modulus_gpa": 31.578, "electronic_dielectric_constant": 3.937, "hse06_gap_between_levels_at_gamma_ev": 4.777, "failures": [], "structure_from_the_learned_potential": {"cubic_cell_side_angstrom": 11.251, "positions_angstrom": {"Al": [[4.132, 5.269, 10.291], [0.63, 3.913, 0.407], [3.506, 1.222, 1.596], [5.813, 4.459, 7.633]], "O": [[3.789, 9.206, 0.443], [0.981, 1.867, 5.854], [10.244, 0.602, 6.854], [0.922, 7.467, 9.777], [4.314, 0.223, 7.288], [1.298, 2.459, 11.025], [3.663, 6.513, 2.255], [6.021, 10.242, 5.068], [7.091, 5.651, 7.722], [5.966, 7.096, 4.75], [9.273, 0.604, 1.592], [10.927, 1.435, 3.353], [7.444, 1.396, 6.453], [11.154, 5.049, 10.555], [9.306, 6.581, 0.601], [7.826, 8.409, 6.328], [8.709, 10.345, 10.228], [0.644, 8.439, 6.465], [5.161, 4.484, 3.369], [5.458, 4.298, 5.948], [2.673, 3.968, 4.192], [7.647, 2.975, 1.684], [2.27, 10.529, 6.257], [3.379, 3.177, 6.726], [10.941, 0.696, 10.168], [3.226, 0.689, 11.2], [1.349, 10.149, 10.545], [9.144, 6.225, 5.763], [9.217, 2.576, 8.392], [5.49, 9.005, 8.111], [2.126, 7.117, 4.19], [5.709, 1.945, 4.344], [7.48, 1.394, 10.427], [10.456, 9.527, 2.462], [3.71, 6.951, 10.426], [4.764, 2.436, 1.689], [4.025, 10.992, 2.419], [8.333, 7.812, 3.408], [10.96, 6.52, 3.089], [9.939, 3.602, 5.833], [3.493, 8.039, 6.257], [2.103, 1.802, 2.44], [4.446, 4.875, 8.598], [9.841, 6.403, 8.537], [6.548, 5.852, 1.849], [5.348, 4.475, 11.241], [2.519, 4.533, 10.124], [8.06, 9.306, 1.191], [11.04, 10.446, 4.89], [6.487, 0.095, 1.778], [0.519, 5.65, 5.602], [8.517, 1.441, 3.887], [6.32, 2.953, 8.364], [10.684, 9.627, 8.267], [2.25, 5.84, 7.466], [1.299, 0.444, 8.074], [7.242, 11.039, 8.234], [7.96, 8.03, 8.98], [0.043, 3.778, 3.667], [6.152, 10.041, 10.884], [5.679, 8.519, 2.688], [8.284, 10.324, 4.213], [10.392, 8.6, 11.22], [10.404, 3.291, 1.169], [2.834, 2.084, 8.782], [1.547, 7.765, 1.07], [1.526, 4.878, 1.58], [3.219, 1.593, 4.941], [2.891, 9.168, 8.803], [0.702, 3.503, 7.994], [8.879, 4.432, 3.447]], "Ta": [[5.337, 6.496, 3.032], [2.776, 1.247, 6.916], [9.306, 8.117, 1.76], [10.509, 6.699, 10.283], [2.473, 8.32, 10.602], [0.343, 10.428, 6.723], [1.649, 6.511, 2.41], [5.974, 3.82, 1.615], [10.637, 2.488, 7.056], [7.093, 8.666, 4.644], [1.448, 2.483, 4.003], [5.153, 9.903, 1.501], [2.494, 4.16, 8.299], [9.441, 2.832, 2.622], [8.394, 6.846, 7.393], [1.764, 7.042, 6.033], [6.92, 9.538, 9.227], [7.595, 1.685, 8.515], [10.687, 10.119, 10.049], [1.748, 0.981, 10.102], [9.948, 11.03, 3.482], [7.012, 0.712, 4.843], [3.837, 9.529, 7.304], [10.27, 5.308, 4.499], [7.874, 0.062, 0.505], [4.364, 3.276, 4.866]]}}, "structure_relaxed_by_dft": {"cubic_cell_side_angstrom": 11.181, "positions_angstrom": {"Al": [[4.145, 5.258, 10.214], [0.658, 3.911, 0.398], [3.505, 1.228, 1.576], [5.767, 4.399, 7.574]], "O": [[3.763, 9.118, 0.472], [0.96, 1.863, 5.844], [10.152, 0.617, 6.892], [0.875, 7.509, 9.658], [4.331, 0.252, 7.216], [1.362, 2.464, 10.984], [3.645, 6.459, 2.214], [5.941, 10.147, 5.104], [7.048, 5.563, 7.75], [5.919, 7.004, 4.774], [9.264, 0.587, 1.573], [10.898, 1.406, 3.33], [7.395, 1.362, 6.394], [11.126, 5.097, 10.523], [9.149, 6.536, 0.53], [7.791, 8.364, 6.365], [8.667, 10.28, 10.214], [0.596, 8.402, 6.447], [5.142, 4.446, 3.319], [5.442, 4.285, 5.883], [2.628, 3.985, 4.162], [7.626, 2.889, 1.626], [2.261, 10.475, 6.213], [3.344, 3.184, 6.663], [10.896, 0.717, 10.141], [3.283, 0.664, 11.113], [1.371, 10.108, 10.514], [9.02, 6.164, 5.701], [9.085, 2.636, 8.352], [5.5, 8.9, 8.107], [2.086, 7.164, 4.128], [5.65, 1.922, 4.288], [7.39, 1.369, 10.359], [10.403, 9.424, 2.478], [3.719, 6.935, 10.291], [4.75, 2.445, 1.641], [3.98, 10.935, 2.437], [8.27, 7.713, 3.438], [10.821, 6.516, 2.984], [9.85, 3.594, 5.769], [3.477, 7.988, 6.206], [2.102, 1.824, 2.396], [4.407, 4.858, 8.519], [9.851, 6.239, 8.394], [6.534, 5.829, 1.827], [5.395, 4.461, 11.107], [2.522, 4.538, 10.089], [8.007, 9.249, 1.239], [10.934, 10.407, 4.898], [6.456, 0.103, 1.864], [0.487, 5.657, 5.486], [8.489, 1.406, 3.853], [6.165, 2.851, 8.273], [10.587, 9.588, 8.257], [2.202, 5.814, 7.402], [1.311, 0.436, 8.054], [7.258, 10.906, 8.18], [8.037, 7.924, 9.021], [11.166, 3.758, 3.607], [6.121, 9.988, 10.853], [5.648, 8.469, 2.733], [8.192, 10.232, 4.188], [10.339, 8.528, 0.025], [10.353, 3.253, 1.106], [2.832, 2.1, 8.721], [1.538, 7.689, 1.003], [1.527, 4.81, 1.621], [3.171, 1.594, 4.875], [2.928, 9.182, 8.729], [0.664, 3.494, 7.987], [8.761, 4.403, 3.377]], "Ta": [[5.311, 6.459, 3.02], [2.763, 1.251, 6.862], [9.243, 8.004, 1.771], [10.39, 6.691, 10.169], [2.465, 8.288, 10.48], [0.337, 10.376, 6.715], [1.642, 6.483, 2.377], [5.99, 3.81, 1.566], [10.523, 2.509, 7.039], [7.036, 8.571, 4.671], [1.423, 2.459, 3.972], [5.115, 9.838, 1.525], [2.471, 4.149, 8.26], [9.427, 2.8, 2.587], [8.349, 6.758, 7.373], [1.73, 7.026, 5.982], [6.945, 9.433, 9.22], [7.509, 1.651, 8.435], [10.633, 10.066, 10.041], [1.771, 0.978, 10.048], [9.869, 10.938, 3.451], [6.946, 0.674, 4.783], [3.901, 9.487, 7.218], [10.142, 5.297, 4.416], [7.801, 0.081, 0.539], [4.332, 3.279, 4.804]]}}, "run_times": ["melt and quench on the learned potential PET-MAD-S 1.6 (with VASP's single points, to correct its pressure), 6 runs (101 atoms): 6,665 to 11,068 s each on 4 vCPUs (AMD EPYC).", "r²SCAN+rVV10 relaxation in VASP, 6 runs (101 atoms): 351 to 1,124 s each on 16 vCPUs (AMD EPYC, Intel Xeon).", "r²SCAN response to a field in VASP, 4 runs (101 atoms): 951 to 2,588 s each on 16 vCPUs (AMD EPYC, Intel Xeon).", "r²SCAN+rVV10 force constants in VASP, 4 runs (101 atoms): 504 to 689 s each on 16 vCPUs (AMD EPYC, Intel Xeon).", "r²SCAN+rVV10 elastic constants in VASP, 6 runs (101 atoms): 772 to 2,433 s each on 16 vCPUs (AMD EPYC, Intel Xeon).", "HSE06 levels in VASP, 4 runs (101 atoms): 298 to 410 s each on 16 vCPUs (AMD EPYC).", "r²SCAN optical spectrum in VASP, 4 runs (101 atoms): 639 to 855 s each on 16 vCPUs (AMD EPYC, Intel Xeon)."]}